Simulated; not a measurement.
{"formula": "GaAl2(PO4)3", "space_group": "C2", "property": "spin–orbit splittings at the band edges", "method": {"name": "r²SCAN with spin–orbit coupling", "program": "dft", "known_error": "In our tests on 11 semiconductors with no atom heavier than tellurium, r²SCAN's split-off energies were typically 5% under the measured ones (in Carrier and Wei, arXiv:cond-mat/0403409), while its gaps are usually too narrow, and its spin splittings have had only one test against measurement (Sakano et al., arXiv:1205.3005)."}, "notes": ["The bands, and so the gap, were made self-consistent with spin–orbit coupling, with no atom moved.", "Coordinates of k are in the reciprocal axes of the conventional cell.", "The remaining notes are on the crystal's structure and ground state.", "The gap in r²SCAN is typically 20 to 30% too narrow, by our tests."], "values": {"r²SCAN_gap_without_the_coupling_eV": 5.97, "r²SCAN_gap_with_the_coupling_eV": 5.97, "valence_top_at": "near k = (0, 0.67, 0)", "conduction_bottom_at": "Γ", "valence_spin_splitting_meV": 2, "conduction_spin_splitting_meV": 0, "conduction_spin_splitting_coefficient_α_eV_Å": "under 0.05"}, "structure": {"cell": {"a": 8.539, "b": 4.942, "c": 10.993, "beta": 90.58}, "sites": [["Ga", "2a", 0, 0.0021, 0], ["Al", "4c", 0.2304, 0.6976, 0.3329], ["P", "2b", 0, 0.0005, 0.5], ["P", "4c", 0.2292, 0.6994, 0.8322], ["O", "4c", 0.06, 0.8204, 0.3974], ["O", "4c", 0.0674, 0.7994, 0.8721], ["O", "4c", 0.1304, 0.1819, 0.55], ["O", "4c", 0.1589, 0.212, 0.0578], ["O", "4c", 0.2068, 0.3771, 0.2699], ["O", "4c", 0.2108, 0.4106, 0.7849]], "relaxed_in": "r²SCAN", "starting_structure": "a calculated one from the Materials Project"}, "ground_state": {"method": "r²SCAN", "program": "dft", "energy_above_hull_meV_per_atom": 0, "magnetic_order": "none"}, "notes_on_the_results": {"notes": ["Without the coupling, neither edge is a threefold level that lies clear of the other bands, so no split-off energy is given.", "Spins at the valence edge: the band's two branches lie 1.7 meV apart. The edge is a valley away from the k-points at which time reversal makes them meet, so it has no linear coefficient.", "Spins at the conduction edge: the band's two branches lie within 1 meV of each other. Near Γ they have no splitting that is linear in k, or one with a coefficient under 0.05 eV Å."]}, "run_times": {"this_property": ["r²SCAN+SOC single point with band energies (18 atoms, 50 k-points, with a search for the band edges over many further k-points): 45 s on 16 vCPUs (AMD EPYC)."]}}